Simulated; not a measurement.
{"formula": "Sc4AsP2", "space_group": "Cmcm", "property": "Bader charges", "method": {"name": "r²SCAN, with Bader's analysis of the density", "program": "our DFT code", "known_error": "In our tests on over 100 crystals, our DFT code's and VASP's mean charges of an element differed by 0.01 e in the median, and by about 0.3 e at most, in perchlorates, where our DFT code's match a calculation with all the electrons."}, "notes": ["Sites are numbered by element in the order of the structure's list, and are given only where an element's atoms differ by 0.05 e or more.", "A Bader charge is not an oxidation state: in a salt it's usually smaller, and in an alloy it also counts how the atoms share the space.", "Our own script averages the atoms' charges, and gives any maximum of the density on a bond between two like atoms of a non-metal or metalloid to those atoms.", "Electrons between the atoms, as in an electride, count as an atom's unless the density has a maximum there."], "caution": "The crystal's structure or ground state is in some doubt; see the notes after the results.", "structure": {"cell": {"a": 3.754, "b": 12.257, "c": 12.266}, "sites": [["Sc", "4a", 0, 0, 0], ["Sc", "4c", 0, 0.4537, 0.25], ["Sc", "8f", 0, 0.2687, 0.6203], ["As", "4c", 0, 0.11, 0.25], ["P", "8f", 0, 0.3658, 0.063]], "relaxed_in": "r²SCAN", "starting_structure": "a calculated one from the Alexandria database"}, "values": {"mean_charges_e": {"Sc": 1.52, "As": -1.95, "P": -2.06}, "charges_of_unlike_sites_e": {"Sc1": 1.63, "Sc2": 1.53, "Sc3": 1.46}, "mean_basin_volumes_Å3": {"Sc": 12.5, "As": 33.4, "P": 28.8}}, "ground_state": {"method": "r²SCAN", "program": "our DFT code", "energy_above_hull_meV_per_atom": 29, "magnetic_order": "antiferromagnetic"}, "notes_on_the_results": {"notes": ["The remaining notes are on the crystal's structure and ground state.", "Only some starts reach its moments, and DFT often gives such a metal moments that the real one lacks, so this one's may not be real."]}, "run_times": {"this_property": ["Our DFT code, r²SCAN single point with Bader charges (28 atoms, 162 k-points, spin-polarised): 69 s on 16 vCPUs (AMD EPYC)."]}}